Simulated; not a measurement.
{"formula": "ZrNi6Ga6", "space_group": "Immm", "property": "relaxed structure and formation energy", "method": {"name": "r²SCAN", "program": "dft", "known_error": "On magnetic metals in our tests, it missed measured formation enthalpies by 0.08 eV per atom and volumes by 2% on average. Its competing phases and elements may have used any of our builds. Put on one zero, their energies agreed within 0.13 meV per atom in nine of ten, but about one magnetic run in fifty ended in another state."}, "notes": ["A learned potential took the relaxation's first steps, and DFT finished it. No distortion of lower symmetry was looked for, except any that an order of spins or orbitals brings, so the crystal may be unstable against one.", "The hull is built from a list of measured and predicted phases of these elements, in the same method. Most of those were relaxed by a learned potential and then loosely by DFT, which in a few left the potential's cell as it was.", "In our tests the cohesive energies of 22 transition metals missed by 0.4 eV per atom on average, and a compound carries its elements' errors in proportion.", "The states at the Fermi level are averaged over about 0.1 eV.", "A label such as Ni1 counts that element's sites, in the structure's order.", "The formation energy is relative to ω-Zr (lower in r²SCAN than its usual form), ferromagnetic fcc Ni and α-Ga.", "Our list of phases has no other structure of this formula, so none was compared."], "caution": "Some of these results are doubtful; see the notes after them.", "structure": {"cell": {"a": 4.927, "b": 8.095, "c": 8.507}, "sites": [["Zr", "2a", 0, 0, 0], ["Ni", "4h", 0, 0.261, 0.5], ["Ni", "8k", 0.25, 0.25, 0.25], ["Ga", "4g", 0, 0.3388, 0], ["Ga", "4i", 0, 0, 0.3425], ["Ga", "4j", 0.5, 0, 0.1798]], "relaxed_in": "r²SCAN", "before_relaxation": {"source": "a calculated one from the Alexandria database", "space_group": "Immm", "cell": {"a": 4.983, "b": 8.195, "c": 8.611}, "sites": [["Zr", "2a", 0, 0, 0], ["Ni", "4h", 0, 0.2599, 0.5], ["Ni", "8k", 0.25, 0.25, 0.25], ["Ga", "4g", 0, 0.3372, 0], ["Ga", "4i", 0, 0, 0.3415], ["Ga", "4j", 0.5, 0, 0.1773]]}}, "values": {"formation_energy_eV_per_atom": -0.461, "energy_above_hull_meV_per_atom": 13, "cohesive_energy_eV_per_atom": 4.36, "band_gap_eV": 0.0, "states_at_fermi_level_per_eV_per_atom": 0.54, "unenhanced_sommerfeld_coefficient_mJ_per_K2_per_mol_of_atoms": 1.28, "density_g_per_cm3": 8.44, "volume_Å3_per_atom": 13.05, "magnetic_order": "ferromagnetic", "kind_of_order_is_decided_in_this_method": false, "net_moment_μB_per_formula_unit": 0.99, "dimensions_of_bonding": 3, "is_polar": false, "nearest_neighbours_Å": {"Ni–Ga": 2.44, "Ni–Ni": 2.46, "Zr–Ga": 2.74}, "neighbours": {"Zr": "8 Ga (2 at 2.74, 4 at 2.90 and 2 at 2.91 Å) and 12 Ni (4 at 3.13 and 8 at 3.18 Å)", "Ni1": "4 Ni at 2.46 Å, 6 Ga (2 at 2.47, 2 at 2.50 and 2 at 2.59 Å) and 2 Zr at 3.13 Å [distorted icosahedron]", "Ni2": "6 Ga (2 at 2.44, 2 at 2.50 and 2 at 2.56 Å), 4 Ni at 2.46 Å and 2 Zr at 3.18 Å [icosahedron]", "Ga1": "6 Ni (4 at 2.56 and 2 at 2.59 Å), 7 Ga (1 at 2.61, 2 at 3.02 and 4 at 3.09 Å) and 1 Zr at 2.74 Å", "Ga2": "6 Ni at 2.50 Å, 7 Ga (1 at 2.68, 2 at 2.83 and 4 at 3.09 Å) and 1 Zr at 2.91 Å", "Ga3": "6 Ni (4 at 2.44 and 2 at 2.47 Å), 5 Ga (2 at 2.83, 2 at 3.02 and 1 at 3.06 Å) and 2 Zr at 2.90 Å"}, "lowest_mixture_of_other_formulas": [{"formula": "ZrNi3Ga2", "space_group": "P6_3/mmc", "share_of_atoms": 0.462, "formation_energy_eV_per_atom": -0.537, "structure_is_from": "OQMD"}, {"formula": "Ni2Ga3", "space_group": "P-3m1", "share_of_atoms": 0.385, "formation_energy_eV_per_atom": -0.426, "structure_is_from": "the Materials Project"}, {"formula": "NiGa", "space_group": "P6/mmm", "share_of_atoms": 0.154, "formation_energy_eV_per_atom": -0.402, "structure_is_by_analogy": true}], "energy_above_that_mixture_meV_per_atom": 13}, "notes_on_the_results": {"notes": ["The NiGa in the mixture lies 41 meV per atom below a measured form, which is in space group Pm-3m (COD 1523760).", "The relaxed crystal is itself among the listed phases, one built by analogy with a form of ZrFe₆Ga₆.", "The magnetic order is undecided, since the lowest states are too close to rank with confidence. DFT often gives a metal weak moments that the real one lacks, so this one's may not be real."]}, "run_times": {"relaxation_and_ground_state": ["The learned potential PET-OMat, first guess at the structure, which DFT may not use (13 atoms): 19 s on 4 vCPUs (AMD EPYC).", "r²SCAN single point, 5 runs (13 atoms): from 18 s (180 k-points, light settings) to 31 s (180 k-points, spin-polarised, light settings) on 4 vCPUs (AMD EPYC), summing to 2.0 min.", "r²SCAN single point, 17 runs: from 12 s (13 atoms, 180 k-points, spin-polarised, light settings) to 53 s (26 atoms, 90 k-points, spin-polarised, light settings) on 16 vCPUs (AMD EPYC), summing to 7.5 min.", "r²SCAN relaxation, 4 runs: from 15 s (13 atoms, 540 k-points, 4 steps) to 80 s (26 atoms, 270 k-points, spin-polarised, 4 steps) on 16 vCPUs (AMD EPYC), summing to 2.5 min.", "r²SCAN single point with band energies (13 atoms, 540 k-points, bands at 228 k-points, spin-polarised): 39 s on 16 vCPUs (AMD EPYC).", "Together these used 3.0 vCPU-hours."]}}